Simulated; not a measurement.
{"formula": "KPO3NH3", "space_group": "P2_1/c", "property": "spin–orbit splittings at the band edges", "method": {"name": "r²SCAN with spin–orbit coupling", "program": "dft", "known_error": "In our tests on 11 semiconductors with no atom heavier than tellurium, r²SCAN's split-off energies were typically 5% under the measured ones (in Carrier and Wei, arXiv:cond-mat/0403409), while its gaps are usually too narrow, and its spin splittings have had only one test against measurement (Sakano et al., arXiv:1205.3005)."}, "notes": ["The bands, and so the gap, were made self-consistent with spin–orbit coupling, with no atom moved.", "The crystal has an inversion, which with time reversal keeps every level twofold, so no band's spins are split.", "Coordinates of k are in the reciprocal axes of the conventional cell.", "The remaining notes are on the crystal's structure and ground state.", "The gap in r²SCAN is typically 20 to 30% too narrow, by our tests."], "caution": "The crystal's structure or ground state is in some doubt; see the notes after the results.", "structure": {"cell": {"a": 6.118, "b": 6.878, "c": 11.872, "beta": 120.42}, "sites": [["K", "4e", 0.0386, 0.0114, 0.2901], ["P", "4e", 0.34, 0.6588, 0.5889], ["O", "4e", 0.1406, 0.7041, 0.4491], ["O", "4e", 0.2698, 0.7155, 0.6896], ["O", "4e", 0.3908, 0.205, 0.8752], ["N", "4e", 0.3354, 0.103, 0.0901], ["H", "4e", 0.1613, 0.1514, 0.0755], ["H", "4e", 0.3566, 0.1525, 0.0133], ["H", "4e", 0.4798, 0.1638, 0.1763]], "relaxed_in": "r²SCAN", "starting_structure": "a calculated one from the Materials Project"}, "values": {"r²SCAN_gap_without_the_coupling_eV": 5.39, "r²SCAN_gap_with_the_coupling_eV": 5.39, "valence_top_at": "zone-boundary point k = (0.5, 0, 0)", "conduction_bottom_at": "Γ", "valence_spin_splitting_meV": 0, "valence_spin_splitting_coefficient_α_eV_Å": 0, "conduction_spin_splitting_meV": 0, "conduction_spin_splitting_coefficient_α_eV_Å": 0}, "ground_state": {"method": "r²SCAN", "program": "dft", "energy_above_hull_meV_per_atom": 0, "magnetic_order": "none"}, "notes_on_the_results": {"notes": ["Without the coupling, neither edge is a threefold level that lies clear of the other bands, so no split-off energy is given.", "The remaining notes are on the crystal's structure and ground state.", "Learned potentials relaxed some other structures of this formula and put them higher, and DFT didn't calculate them, so one may still be lower."]}, "run_times": {"this_property": ["r²SCAN+SOC single point with band energies (36 atoms, 24 k-points, with a search for the band edges over many further k-points): 19 s on 16 vCPUs (AMD EPYC)."]}}